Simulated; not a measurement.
{"formula": "AgTe", "space_group": "Pnma", "property": "relaxed structure and ground state", "method": {"name": "r²SCAN", "program": "dft", "spin_orbit_shift_from": {"band gap": "r²SCAN+SOC", "formation energy": "r²SCAN+SOC"}, "in_general": "The crystal is relaxed with density functional theory in a plane-wave PAW code, using r²SCAN, a meta-GGA functional, with spin. DFT starts from a learned potential's guess (PET-MAD or PET-OMat) where that lies near the starting structure, and from the starting structure too where the guess goes far. A few collinear magnetic orders are tried wherever a moment survives, and the relaxation keeps the starting symmetry unless such an order lowers it. All this is at 0 K, for perfectly ordered crystals, without zero-point energy, spin–orbit coupling, a Hubbard U or long-range dispersion forces."}, "structure": {"cell": {"a": 20.059, "b": 8.972, "c": 4.766}, "sites": [["Ag", "4c", 0.0583, 0.25, 0.215], ["Ag", "4c", 0.342, 0.25, 0.2085], ["Ag", "8d", 0.0705, -0.0023, 0.5922], ["Te", "4c", 0.2386, 0.25, 0.8095], ["Te", "4c", 0.4789, 0.25, 0.798], ["Te", "8d", 0.157, 0.0212, 0.0531]], "relaxed_in": "r²SCAN", "starting_structure": "a measured one from the Crystallography Open Database", "before_relaxation": {"space_group": "Pnma", "cell": {"a": 20.1, "b": 8.882, "c": 4.614}, "sites": [["Ag", "4c", 0.0513, 0.25, 0.1669], ["Ag", "4c", 0.3442, 0.25, 0.2433], ["Ag", "8d", 0.0656, 0.0201, 0.6499], ["Te", "4c", 0.2368, 0.25, 0.851], ["Te", "4c", 0.4664, 0.25, 0.8417], ["Te", "8d", 0.1578, 0.0228, 0.0999]]}}, "values": {"volume_Å3_per_atom": 26.81, "density_g_per_cm3": 7.29, "formation_energy_eV_per_atom": -0.069, "cohesive_energy_eV_per_atom": 2.64, "band_gap_eV": 0.57, "least_direct_gap_eV": 0.57, "formation_energy_with_spin_orbit_eV_per_atom": -0.062, "band_gap_with_spin_orbit_eV": 0.49, "magnetic_order": "none"}, "measured": ["Measured at an unlisted temperature: a = 20.100 Å, b = 8.882 Å and c = 4.614 Å (Bindi et al., American Mineralogist 89, 1043, 2004; COD 9003495). The relaxed volume is 4.1% larger. In the measured cell, the relaxed fractional coordinates put the farthest atom 0.35 Å from its measured place. One Ag atom's 6 nearest Ag in the measured crystal lie at a mean of 3.22 Å, and in the relaxed one the same atoms lie at a mean of 3.39 Å. Either the calculation or the measurement may be at fault, since published coordinates are often much less sure than the cell."], "notes_on_the_results": {"notes": ["Relaxed AgTe: space group Pnma, 32 atoms in the primitive cell, 26.81 Å³ per atom, 7.29 g/cm³", "Neighbours: Ag1 has 4 Te (1 at 2.82, 1 at 2.92 and 2 at 2.95 Å) and 4 Ag (2 at 2.90 and 2 at 3.53 Å). Ag2 has 5 Te (3 at 2.81 to 2.94 and 2 at 3.37 to 3.54 Å) and 2 Ag at 2.89 Å [3 more Te at 3.93 to 3.96 Å]. Ag3 has 4 Te (2 at 2.81, 1 at 2.96 and 1 at 3.11 Å) and 4 Ag (3 at 2.89 to 2.96 and 1 at 3.53 Å). Te1 has 2 Ag at 2.81 and 3.54 Å and 2 Te at 2.87 Å. Te2 has 7 Ag (6 at 2.81 to 2.96 and 1 at 3.37 Å). Te3 has 4 Ag at 2.81 to 3.11 Å and 1 Te at 2.87 Å.", "Formation energy: −0.069 eV per atom, from fcc Ag (space group Fm-3m) and trigonal Te (space group P3_121).", "Magnetism: no moments survive from a start with parallel spins.", "Band gap (r²SCAN): 0.57 eV, direct, at Γ.", "Band gap in r²SCAN, with spin–orbit coupling: 0.49 eV, against 0.57 eV without it. With it the gap is direct, or nearly so.", "In r²SCAN the coupling raises the formation energy by 0.007 eV per atom, to −0.062."]}, "run_times": {"this_calculation": ["The learned potential PET-MAD, first guess at the structure, which DFT may not use (32 atoms): 17 s on 4 vCPUs (Intel Xeon).", "r²SCAN single point, 2 runs (32 atoms): 25 s (18 k-points) and 50 s (12 k-points, spin-polarised) on 4 vCPUs (AMD EPYC).", "r²SCAN single point, 2 runs (32 atoms): 18 s (48 k-points) and 20 s (64 k-points) on 16 vCPUs (AMD EPYC).", "r²SCAN relaxation (32 atoms, 24 k-points, 9 steps): 1.8 min on 16 vCPUs (Intel Xeon).", "r²SCAN single point with band energies, 2 runs (32 atoms, 30 k-points): 40 s (bands at 57 k-points) and 47 s (bands at 4 k-points) on 16 vCPUs.", "r²SCAN+SOC single point with band energies (32 atoms, 18 k-points, bands at 13 k-points): 2.1 min on 16 vCPUs (Intel Xeon).", "Together these used 1.7 vCPU-hours."]}}